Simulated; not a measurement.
{"material": "amorphous SiO₂/largely crystalline HfO₂ with an oxide layer of 50% B and 50% Bi", "family": "dipole layers between amorphous silica and largely crystalline hafnia", "design": {"dopant": "Bi", "codopant": "B", "share": 50}, "added_cations_1e14_per_cm2": {"B": 3.63, "Bi": 3.63}, "method": "Learned potentials made this structure. NEP89 quenched the two films, and PET-MAD relaxed them, and then, with every mass set to 25 u, melted the middle of the stack at 5000 K, held it at 3200 K for 4.5 ps, cooled it to 1400 K in 9 ps and then to 100 K, and relaxed it. r²SCAN at 500 eV (PAW, Γ point, dipole correction) then relaxed it for up to 12 steps, towards 0.12 eV/Å. Atoms tagged 0 stayed where the potentials put them, and those tagged 2 moved as one body. The undoped stacks' and crystalline oxides' values were calculated beforehand in the DFT code, with the same PAW files. A threshold shift is the vacuum step of a blank, which is the same stack with a layer of HfO₂, less this stack's.", "check_against_measurements": "This method missed its check: for six elements, differences between mean shifts were 0.32 V off, where 0.25 was allowed and predicting no change gives 0.44. That supports a large change's direction, and not its size. The other quantities are unchecked. No measured shift was compared for B. No measured shift was compared for Bi.", "limits": "There is no silicon channel, gate metal or fixed charge, and the layer was put at the interface by hand. The potentials have no explicit long-range electrostatics. PET-MAD's energies favour large dipoles more than r²SCAN's do, so it probably exaggerates differences between layers. The slab's free faces can set its gap. The melt's height is fixed by an assumed volume for each oxide, which the added thickness mostly repeats.", "note": "This is one small glass. Its step scatters from glass to glass by 0.6 to 1.2 V, depending on the layer, so only the mean of many is a prediction. A state's shares are as the DFT code divides it among the atoms, and another division would give other shares.", "zero_of_the_shifts": "The blank only adds HfO₂ to HfO₂, which should shift nothing, yet its vacuum step lies 0.26 ± 0.05 V from that of the stack with no layer, for an unknown cause. So the zero of these shifts is unsure by about that much, and those from the blank were mostly more negative than the measured ones.", "threshold_shift_of_all_cells_V": {"mean": -0.601, "standard_error": 0.066, "cells": 128, "mean_from_the_stack_with_no_layer": -0.336}, "r2SCAN": {"vacuum_step_hafnia_less_silica_eV": -1.437, "slab_gap_eV": 3.865, "highest_filled_state_shares": {"O": 0.77, "Si": 0.01, "Hf": 0.04, "Bi": 0.18, "B": 0.0}, "lowest_empty_state_shares": {"O": 0.41, "Si": 0.0, "Hf": 0.16, "Bi": 0.41, "B": 0.01}, "threshold_shift_V": 0.208, "largest_force_left_eV_per_angstrom": 2.555, "dopants": {"B": {"effective_coordination_number": 2.94, "oxygen_bond_angstrom": 1.363, "share_of_its_oxygens_on_Si": 0.33, "share_of_its_oxygens_on_Hf": 0.58}, "Bi": {"effective_coordination_number": 4.02, "oxygen_bond_angstrom": 2.189, "share_of_its_oxygens_on_Si": 0.31, "share_of_its_oxygens_on_Hf": 0.62}}, "Si_O_Si_bridges": 41, "oxygens_on_one_Si": 13, "O_O_bonds": 0}, "structure_from_the_learned_potentials": {"cell_angstrom": [10.5, 10.5, 29.0], "elements": "O Si O O Si Si O O O O O Si O Si O Si O O Si O O O O Si Si O Si O Si O Si O O O Si Si O O Si O O O Si O Si O Si Si Si O O O Si Si O O O Si O O O O O O O Si O O O O O O O O O Hf Hf O O O O O O O O Hf O O O O O O O Hf O O O O O O Hf Hf O O O O Hf O Hf Hf O O O Hf Hf O O O O Hf O O O Hf O Hf O O O Hf Hf Hf O Hf O Hf O Hf Hf Hf Hf O O Hf O Bi B O O O B O O B B O Bi O O Bi O O Bi O", "tags": "10000011001001100010110110111100101010111001000100110000111000100000101021221112222212211222121221111221111112211112122111212222222222111122111111111111111111111111", "positions_angstrom": [[8.645, 9.311, 9.606], [5.124, 1.172, 6.186], [5.323, 3.706, 8.524], [8.865, 1.651, 5.889], [7.66, 2.62, 6.408], [10.136, 1.412, 6.859], [8.148, 0.73, 12.097], [4.17, 0.458, 10.203], [8.237, 4.099, 6.156], [4.528, 6.225, 8.53], [9.828, 7.932, 15.704], [8.641, 9.618, 8.016], [7.549, 8.554, 5.165], [5.891, 4.228, 12.39], [4.349, 3.665, 12.365], [0.167, 6.698, 8.55], [8.772, 8.165, 7.314], [3.753, 8.69, 8.991], [3.024, 10.097, 9.389], [9.89, 0.076, 7.738], [9.248, 3.975, 10.086], [6.808, 2.892, 12.566], [0.75, 8.021, 7.754], [9.683, 6.392, 15.064], [1.472, 1.044, 11.352], [2.434, 0.303, 8.05], [9.179, 8.246, 10.75], [0.15, 8.607, 20.251], [2.979, 3.911, 11.497], [3.287, 4.424, 9.963], [5.025, 7.752, 8.575], [9.002, 6.321, 5.346], [6.462, 1.818, 10.2], [10.246, 2.674, 7.888], [9.496, 0.052, 12.739], [6.013, 2.256, 8.721], [9.688, 9.106, 12.019], [3.163, 4.462, 7.127], [10.026, 2.789, 9.504], [2.129, 4.893, 12.501], [5.422, 0.624, 12.236], [3.552, 1.296, 5.806], [1.809, 5.321, 6.825], [4.811, 4.702, 15.944], [9.44, 5.14, 6.374], [1.423, 5.681, 8.378], [2.34, 0.419, 6.44], [1.972, 5.432, 14.036], [8.935, 7.883, 5.706], [7.305, 10.165, 7.292], [1.761, 10.179, 10.402], [2.086, 4.26, 15.246], [4.047, 4.688, 8.519], [1.264, 8.144, 6.205], [5.156, 1.198, 7.824], [0.493, 4.634, 6.104], [6.207, 7.782, 9.625], [6.755, 1.492, 11.771], [0.172, 1.57, 10.242], [9.471, 5.82, 7.852], [0.996, 1.225, 6.034], [10.416, 8.448, 5.301], [0.498, 6.131, 14.14], [2.024, 6.709, 5.958], [6.22, 2.295, 5.696], [6.49, 9.203, 6.243], [7.465, 2.416, 8.012], [5.609, 8.139, 7.099], [10.291, 7.269, 9.994], [2.268, 9.375, 5.918], [2.128, 2.565, 11.274], [5.518, 10.246, 5.509], [4.346, 5.023, 23.785], [7.316, 9.321, 16.467], [6.83, 10.272, 22.018], [8.305, 3.272, 23.405], [9.557, 6.896, 19.678], [5.431, 6.962, 17.905], [10.402, 10.484, 17.816], [1.581, 3.269, 22.019], [4.348, 8.521, 23.782], [6.828, 3.273, 22.022], [9.553, 3.281, 21.817], [4.349, 1.522, 23.782], [5.977, 0.496, 15.268], [5.716, 5.023, 22.312], [4.306, 10.274, 21.825], [5.041, 2.875, 17.93], [3.002, 6.491, 17.574], [1.581, 6.769, 22.021], [1.906, 1.517, 23.832], [9.6, 1.524, 23.771], [8.23, 1.317, 19.65], [0.467, 5.02, 22.304], [3.087, 8.452, 19.432], [7.16, 8.524, 23.833], [1.905, 5.017, 23.834], [3.864, 8.712, 16.162], [2.869, 1.566, 20.014], [5.444, 1.589, 20.195], [4.059, 10.317, 19.672], [0.47, 8.518, 22.302], [4.302, 6.774, 21.827], [5.69, 5.003, 20.007], [7.662, 1.065, 16.854], [10.417, 2.911, 18.071], [9.297, 9.716, 16.152], [3.086, 4.998, 19.838], [6.509, 8.524, 18.355], [0.471, 1.518, 22.301], [7.161, 1.521, 23.832], [2.566, 3.066, 17.918], [3.044, 0.569, 12.312], [9.529, 10.219, 19.708], [3.624, 3.21, 16.172], [1.906, 8.52, 23.833], [6.205, 7.086, 15.005], [6.83, 6.772, 22.023], [1.583, 10.27, 22.016], [3.97, 3.243, 19.661], [7.697, 6.112, 19.255], [5.634, 10.371, 18.31], [9.599, 5.025, 23.778], [9.385, 3.141, 19.711], [9.601, 8.521, 23.773], [8.306, 6.77, 23.406], [4.301, 3.278, 21.827], [9.553, 6.773, 21.817], [7.159, 5.022, 23.835], [3.051, 3.268, 23.411], [8.307, 10.271, 23.403], [5.718, 1.522, 22.311], [9.556, 10.273, 21.817], [3.053, 10.268, 23.408], [2.753, 0.061, 18.069], [1.443, 1.502, 18.484], [0.237, 1.455, 20.168], [4.077, 6.66, 19.464], [3.053, 6.768, 23.411], [5.719, 8.523, 22.31], [6.6, 1.766, 18.478], [0.29, 6.935, 18.219], [7.498, 3.738, 19.066], [4.474, 6.643, 15.892], [9.701, 5.302, 16.251], [4.15, 10.231, 14.514], [6.954, 4.994, 19.404], [3.419, 1.443, 15.396], [9.296, 10.436, 14.373], [8.313, 6.274, 14.232], [6.94, 6.212, 14.266], [8.134, 7.17, 11.316], [10.282, 4.965, 20.07], [6.873, 0.161, 16.157], [4.18, 0.568, 11.574], [0.427, 0.796, 12.598], [7.378, 5.959, 9.804], [3.096, 6.521, 14.445], [6.275, 5.229, 13.583], [0.913, 4.998, 17.444], [8.388, 8.685, 19.026], [5.538, 8.51, 20.134], [2.086, 8.493, 17.432], [6.043, 4.981, 10.998]]}, "structure_after_r2SCAN": {"cell_angstrom": [10.5, 10.5, 29.0], "elements": "O Si O O Si Si O O O O O Si O Si O Si O O Si O O O O Si Si O Si O Si O Si O O O Si Si O O Si O O O Si O Si O Si Si Si O O O Si Si O O O Si O O O O O O O Si O O O O O O O O O Hf Hf O O O O O O O O Hf O O O O O O O Hf O O O O O O Hf Hf O O O O Hf O Hf Hf O O O Hf Hf O O O O Hf O O O Hf O Hf O O O Hf Hf Hf O Hf O Hf O Hf Hf Hf Hf O O Hf O Bi B O O O B O O B B O Bi O O Bi O O Bi O", "tags": "10000011001001100010110110111100101010111001000100110000111000100000101021221112222212211222121221111221111112211112122111212222222222111122111111111111111111111111", "positions_angstrom": [[8.609, 9.299, 9.595], [5.124, 1.172, 6.186], [5.323, 3.706, 8.524], [8.865, 1.651, 5.889], [7.66, 2.62, 6.408], [10.136, 1.412, 6.859], [8.168, 0.828, 12.115], [4.158, 0.441, 10.186], [8.237, 4.099, 6.156], [4.528, 6.225, 8.53], [9.103, 7.439, 15.278], [8.641, 9.618, 8.016], [7.549, 8.554, 5.165], [5.574, 4.136, 12.371], [4.125, 3.434, 12.128], [0.167, 6.698, 8.55], [8.772, 8.165, 7.314], [3.753, 8.69, 8.991], [3.024, 10.087, 9.376], [9.89, 0.076, 7.738], [9.229, 3.963, 10.124], [6.646, 2.922, 12.599], [0.75, 8.021, 7.754], [9.11, 5.879, 14.742], [1.191, 0.933, 11.148], [2.434, 0.303, 8.05], [9.144, 8.221, 10.718], [-0.909, 7.866, 19.663], [2.77, 3.69, 11.283], [3.176, 4.331, 9.85], [5.025, 7.752, 8.575], [9.002, 6.321, 5.346], [6.482, 1.891, 10.206], [10.246, 2.674, 7.888], [9.434, -0.003, 12.74], [6.013, 2.256, 8.721], [9.677, 9.1, 11.95], [3.163, 4.462, 7.127], [9.876, 2.742, 9.467], [1.748, 4.541, 12.193], [5.533, 0.526, 12.132], [3.552, 1.296, 5.806], [1.809, 5.321, 6.825], [4.183, 3.735, 15.339], [9.44, 5.14, 6.374], [1.423, 5.681, 8.378], [2.34, 0.419, 6.44], [1.391, 4.946, 13.741], [8.935, 7.883, 5.706], [7.305, 10.165, 7.292], [1.721, 10.102, 10.367], [1.452, 3.666, 14.799], [4.047, 4.688, 8.519], [1.264, 8.144, 6.205], [5.156, 1.198, 7.824], [0.493, 4.634, 6.104], [6.194, 7.775, 9.64], [6.753, 1.525, 11.773], [-0.118, 1.423, 10.167], [9.471, 5.82, 7.852], [0.996, 1.225, 6.034], [10.416, 8.448, 5.301], [-0.102, 5.604, 13.784], [2.024, 6.709, 5.958], [6.22, 2.295, 5.696], [6.49, 9.203, 6.243], [7.465, 2.416, 8.012], [5.609, 8.139, 7.099], [10.281, 7.265, 9.989], [2.268, 9.375, 5.918], [2.092, 2.256, 10.979], [5.518, 10.246, 5.509], [3.452, 4.265, 23.166], [6.334, 8.967, 15.379], [5.937, 9.514, 21.399], [7.412, 2.514, 22.785], [8.746, 6.145, 18.995], [4.716, 5.886, 17.518], [9.61, 9.748, 17.331], [0.687, 2.511, 21.4], [3.454, 7.763, 23.163], [5.934, 2.515, 21.403], [8.659, 2.523, 21.198], [3.455, 0.764, 23.163], [5.014, 0.346, 14.898], [4.822, 4.265, 21.693], [3.412, 9.516, 21.206], [4.156, 2.189, 17.41], [2.337, 5.618, 16.935], [0.687, 6.011, 21.402], [1.012, 0.759, 23.213], [8.707, 0.766, 23.152], [7.329, 0.614, 19.077], [-0.427, 4.261, 21.685], [2.17, 7.627, 18.785], [6.266, 7.765, 23.214], [1.011, 4.259, 23.215], [3.812, 7.874, 16.175], [1.986, 0.768, 19.456], [4.565, 0.846, 19.6], [3.296, 9.486, 19.025], [-0.424, 7.76, 21.682], [3.408, 6.016, 21.207], [4.871, 4.217, 19.498], [6.934, 0.504, 16.282], [9.605, 2.133, 17.5], [8.38, 9.17, 15.791], [2.227, 4.245, 19.27], [5.468, 7.762, 17.178], [-0.423, 0.76, 21.682], [6.267, 0.763, 23.213], [1.717, 2.291, 17.387], [3.182, 0.333, 12.358], [8.533, 9.468, 19.071], [2.83, 2.403, 15.713], [1.012, 7.762, 23.213], [5.966, 6.437, 15.43], [5.936, 6.014, 21.403], [0.689, 9.512, 21.397], [3.06, 2.456, 19.117], [6.94, 5.309, 18.814], [4.888, 9.704, 17.701], [8.705, 4.266, 23.159], [8.531, 2.384, 19.08], [8.707, 7.763, 23.154], [7.413, 6.012, 22.786], [3.407, 2.519, 21.208], [8.66, 6.015, 21.198], [6.265, 4.264, 23.216], [2.157, 2.51, 22.792], [7.413, 9.512, 22.783], [4.824, 0.763, 21.692], [8.663, 9.515, 21.198], [2.159, 9.51, 22.789], [1.976, -0.734, 17.48], [0.61, 0.69, 17.928], [-0.671, 0.673, 19.574], [3.291, 5.906, 18.938], [2.159, 6.01, 22.792], [4.825, 7.764, 21.691], [5.723, 1.062, 17.885], [-0.266, 6.321, 17.732], [6.642, 3.0, 18.44], [3.976, 5.637, 15.524], [9.053, 4.778, 15.896], [3.387, 9.722, 14.176], [6.131, 4.237, 18.879], [2.324, 0.637, 15.069], [9.149, 10.204, 14.3], [7.71, 5.718, 13.909], [6.469, 5.803, 14.363], [8.12, 7.15, 11.32], [9.493, 4.235, 19.416], [6.04, -0.172, 15.49], [4.277, 0.448, 11.563], [0.37, 0.75, 12.537], [7.294, 5.938, 9.866], [2.449, 6.066, 14.26], [5.429, 5.13, 13.704], [0.247, 4.299, 17.104], [7.531, 8.098, 17.838], [4.622, 7.766, 19.376], [1.502, 7.674, 16.728], [5.934, 5.083, 11.141]]}, "run_times": ["melt and quench of 2 cells with the learned potential PET-MAD, 64 runs (164 atoms): 2,165 to 8,249 s each on 4 vCPUs (AMD EPYC, Intel Xeon).", "r²SCAN relaxation, 128 runs (164 atoms): 113 to 926 s each on 16 vCPUs (AMD EPYC, Intel Xeon).", "HSE06 single point, 4 runs (164 atoms): 850 to 1,168 s each on 16 vCPUs (Intel Xeon)."]}